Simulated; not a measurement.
{"formula": "Li2AgBi", "space_group": "F-43m", "property": "plasma frequency and Fermi velocity", "method": {"name": "r²SCAN", "program": "The DFT code and BoltzTraP2 26.3.1", "known_error": "In our tests on 28 metals, its plasma frequencies missed the measured ones by 13% in the median and were mostly too high, most of all in the magnets Fe and FeSn, at 1.7 and 2.6 times the measured."}, "caution": "Some of these results are doubtful; see the notes after them.", "structure": {"cell": {"a": 6.792}, "sites": [["Li", "4a", 0, 0, 0], ["Li", "4c", 0.25, 0.25, 0.25], ["Ag", "4b", 0.5, 0.5, 0.5], ["Bi", "4d", 0.75, 0.75, 0.75]], "relaxed_in": "r²SCAN", "starting_structure": "a measured one from the Crystallography Open Database"}, "values": {"plasma_frequency_eV": null, "rms_fermi_velocity_1e5_m_per_s": null, "resistivity_times_mean_free_path_1e-16_ohm_m2": null}, "ground_state": {"method": "r²SCAN", "program": "dft", "energy_above_hull_meV_per_atom": 31, "magnetic_order": "none"}, "notes_on_the_results": {"notes": ["BoltzTraP2 interpolated the bands from 1440 irreducible k-points. The sums over the Fermi surface are at 300 K, without spin–orbit coupling. The plasma frequency is Drude's, unscreened. All electrons are taken to have one mean free path λ, which isn't calculated. Correlations that make electrons heavier are left out. The figures below failed a check, so they are only a guide, and aren't given as values.", "The plasma frequency is 0.26 eV in all directions. The root-mean-square velocity is 3.56 × 10⁵ m/s. On their own k-mesh, these sums have 0.004 states per eV and atom at the Fermi level.", "The resistivity times λ is 3000 × 10⁻¹⁶ Ω m² in all directions. A product of over 999 isn't given as a value, since it is only rough, and the k-mesh's noise can make it far too low.", "With under 0.02 states per eV and atom at the Fermi level the sums are unsure, since the k-meshes may miss or misjudge such small pockets of carriers. The valence and conduction bands overlap by next to nothing, if at all, so the number of carriers depends strongly on the temperature.", "The remaining notes are on the crystal's structure and ground state.", "Learned potentials relaxed some other structures of this formula and put them higher, and DFT didn't calculate them, so one may still be lower.", "The ground state's bands, in r²SCAN, touch or overlap only slightly, and that functional can close a real gap.", "Spin–orbit coupling takes the ground state's density of states at the Fermi level from 0.01 to 0.04 per eV per atom."]}, "run_times": {"this_property": ["r²SCAN single point with band energies, 8 runs (4 atoms, 8×8×8 k-mesh): from 7 s (bands at 45 k-points) to 22 s (bands at 560 k-points) on 4 vCPUs (AMD EPYC), summing to 1.9 min.", "r²SCAN single point with band energies (4 atoms, 8×8×8 k-mesh, bands at 1,440 k-points): 12 s on 16 vCPUs (AMD EPYC).", "BoltzTraP2, band interpolation and Boltzmann transport, 5 runs (4 atoms, 3 bands): from 5 s (45 irreducible k-points) to 25 s (1,440 irreducible k-points) on 4 vCPUs (AMD EPYC), summing to 51 s.", "Together these used 14 vCPU-minutes."]}}